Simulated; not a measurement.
{"material": "amorphous Si₀.₉B₀.₁O₁.₉₅ on 3C-SiC", "family": "amorphous insulators on silicon, germanium and other cubic channels", "design": {"channel": "3C-SiC", "host": "Si", "guest": "B", "share": 0.1, "nitrogen": 0}, "what": "band alignment of amorphous Si₀.₉B₀.₁O₁.₉₅ and 3C-SiC(001), as the mean of 10 stacks", "method": "A stack is periodic, with two abrupt interfaces on 3C-SiC(001), and has no native oxide, interlayer, hydrogen or fixed charge. Both of the channel's faces end in Si. The insulator has just enough extra anions to take the electrons of the faces' cut bonds. The insulator was melted and quenched between the faces by the learned potential PET-MAD, with every mass set to 25 u, under restraints that keep the channel whole, its back bonds free of anions, the anions apart and the film unpolarised. Then r²SCAN relaxed it for up to about eight steps at one k-point, with the channel's inner planes held, and lined up the two sides by the potentials at their atoms. The insulator's edges are medians over 6 cells of the glass alone, which PET-MAD quenched and r²SCAN relaxed. They are from PBE0 with 1/ε∞ of exact exchange, in one snapshot of PET-MAD's zero-point and 300 K vibrations. The channel's edges are HSE06's at r²SCAN's lattice, with the valence edge raised as spin–orbit coupling raises r²SCAN's. The code is our DFT code, but for the channel's lattice and spin–orbit shift and the glass's ε∞, which are VASP's. The optical permittivity is from r²SCAN in VASP.", "check_against_measurements": {"summary": "This method failed its check, against internal photoemission from one group on 12 channels and photoemission from seven groups on silicon. Between channels, a change in the insulator's conduction edge over the channel's valence edge was 0.68 eV off (root mean square), where 0.5 was allowed and predicting no change gives 0.70. A change of insulator was 0.69 eV off for electrons, against 0.64, and 0.87 for holes, against 0.92. Without silica, both were about twice as far off as predicting no change. Against internal photoemission, the conduction edges of insulators other than silica lay 0.5 eV too low on silicon, on average, and 0.5 eV too high on germanium. Barriers for holes were 0.7 eV too high on average, and Al₂O₃'s and HfO₂'s on silicon 0.9 to 2.3 eV too high. Nine of the alloy channels weren't compared, SiGe among them. The channel's gap, which the barrier for electrons subtracts, is unchecked, as are the density, the permittivity and the bonds.", "properties": {}}, "caveats": ["The potential feels no long-range field, and it sets where the ions near the interface end up, and so the interface's dipole. Melting eight pairs again in r²SCAN moved their mean barriers by up to 0.7 eV, and the standard errors leave that out.", "A stack has a gap if r²SCAN gives it over 0.3 eV at its one k-point. The others are averaged in, and the mean is unsound if they are the majority.", "By our own rule, a cell is partly crystallised if its cations' strongest Bragg peak is over half a perfect crystal's. Glassy ones have 0.15 to 0.4 of it, and some lie between.", "The hybrid's gaps of these glasses can miss those of real films by about 2 eV either way. Silica's is 9.9 eV against a measured 8.9 (Afanas'ev and Stesmans, 2000)."], "against_photoemission": "This very pair wasn't compared. In the check's SiO₂ on 3C-SiC, the insulator's conduction edge over the channel's valence edge is within 0.1 eV of one group's measured value, and the barrier for holes is 1.09 eV above what follows from that group's gap of the insulator. This design may miss by another amount.", "percent_of_stacks_with_a_gap": 100.0, "channel_gap_ev": 2.221, "values": {"electron_barrier_ev": 3.853, "hole_barrier_ev": 3.946, "insulator_gap_ev": 10.02, "density_g_cm3": 2.232, "optical_permittivity": 2.149}, "standard_errors_of_sampling": {"electron_barrier_ev": 0.12, "hole_barrier_ev": 0.092, "insulator_gap_ev": 0.182, "density_g_cm3": 0.019, "optical_permittivity": 0.013}, "standard_deviation_between_stacks_ev": 0.115, "with_the_glass_edges_from": {"r2scan": {"electron_barrier_ev": 2.768, "hole_barrier_ev": 1.276}, "hse06": {"electron_barrier_ev": 2.988, "hole_barrier_ev": 2.164}, "dielectric_dependent_pbe0_at_rest": {"electron_barrier_ev": 4.078, "hole_barrier_ev": 4.093}}, "partly_crystallised_but_counted_with_the_rest": {"stacks": "0 of 10", "cells_of_the_glass": "0 of 6"}, "definitions": "The barrier for holes is the channel's valence edge less the insulator's, and that for electrons is the insulator's conduction edge less the channel's. By our own rule, the glass's valence edge passes over one filled level for every 20 anions, which in oxides usually puts it 0.2 to 0.7 eV under the highest, and with nitrogen can put it further. Its conduction edge passes over up to as many empty levels that are spread over fewer than ten atoms.", "run_times": ["r²SCAN and HSE06 on the channel's crystal in our DFT code (8 atoms): 9 s on 16 vCPUs (AMD EPYC).", "melt, quench and vibrations of the glass with PET-MAD, 6 runs (118 atoms): 2,269 to 2,342 s each on 4 vCPUs (AMD EPYC).", "r²SCAN relaxation of the glass in our DFT code, 6 runs (118 atoms): 123 to 298 s each on 16 vCPUs (AMD EPYC).", "levels of the glass in our DFT code, once with HSE06 and twice with dielectric-dependent PBE0, 6 runs (118 atoms): 240 to 403 s each on 16 vCPUs (AMD EPYC, Intel Xeon).", "melt and quench of the insulator on the channel with PET-MAD, 10 runs (253 atoms): 647 to 1,498 s each on 16 vCPUs (AMD EPYC, Intel Xeon).", "r²SCAN relaxation of the stack in our DFT code, 10 runs (253 atoms): 77 to 260 s each on 16 vCPUs (AMD EPYC, Intel Xeon)."]}